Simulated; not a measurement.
{"material": "amorphous Hf₀.₅Ti₀.₅O₁.₄₅N₀.₃₆ on Si", "family": "amorphous insulators on silicon, germanium and other cubic channels", "design": {"channel": "Si", "host": "Hf", "guest": "Ti", "share": 0.5, "nitrogen": 0.2}, "what": "one periodic stack of amorphous Hf₀.₅Ti₀.₅O₁.₄₅N₀.₃₆ and Si(001), with two interfaces", "formula": "Hf21Ti21N18O73Si88", "method": "A stack is periodic, with two abrupt interfaces on Si(001), and has no native oxide, interlayer, hydrogen or fixed charge. The insulator has just enough extra anions to take the electrons of the faces' cut bonds. The insulator was melted and quenched between the faces by the learned potential PET-MAD, with every mass set to 25 u, under restraints that keep the channel whole, its back bonds free of anions, the anions apart and the film unpolarised. Then r²SCAN relaxed it for up to about eight steps at one k-point, with the channel's inner planes held, and lined up the two sides by the potentials at their atoms. The insulator's edges are medians over 6 cells of the glass alone, which PET-MAD quenched and r²SCAN relaxed. They are from PBE0 with 1/ε∞ of exact exchange, in one snapshot of PET-MAD's zero-point and 300 K vibrations. The channel's edges are HSE06's at r²SCAN's lattice, with the valence edge raised as spin–orbit coupling raises r²SCAN's. The code is our DFT code, but for the channel's lattice and spin–orbit shift and the glass's ε∞, which are VASP's.", "check_against_measurements": {"summary": "This method failed its check, against internal photoemission from one group on 12 channels and photoemission from seven groups on silicon. Between channels, a change in the insulator's conduction edge over the channel's valence edge was 0.68 eV off (root mean square), where 0.5 was allowed and predicting no change gives 0.70. A change of insulator was 0.69 eV off for electrons, against 0.64, and 0.87 for holes, against 0.92. Without silica, both were about twice as far off as predicting no change. Against internal photoemission, the conduction edges of insulators other than silica lay 0.5 eV too low on silicon, on average, and 0.5 eV too high on germanium. Barriers for holes were 0.7 eV too high on average, and Al₂O₃'s and HfO₂'s on silicon 0.9 to 2.3 eV too high. Nine of the alloy channels weren't compared, SiGe among them. The channel's gap, which the barrier for electrons subtracts, is unchecked, as are the density, the permittivity and the bonds.", "properties": {}}, "caveats": ["The potential feels no long-range field, and it sets where the ions near the interface end up, and so the interface's dipole. Melting eight pairs again in r²SCAN moved their mean barriers by up to 0.7 eV, and the standard errors leave that out.", "A stack has a gap if r²SCAN gives it over 0.3 eV at its one k-point. The others are averaged in, and the mean is unsound if they are the majority.", "By our own rule, a cell is partly crystallised if its cations' strongest Bragg peak is over half a perfect crystal's. Glassy ones have 0.15 to 0.4 of it, and some lie between.", "The hybrid's gaps of these glasses can miss those of real films by about 2 eV either way. Silica's is 9.9 eV against a measured 8.9 (Afanas'ev and Stesmans, 2000)."], "against_photoemission": "This very pair wasn't compared. In the check's Al₂Hf₂O₇ on Si, the insulator's conduction edge over the channel's valence edge is 0.76 eV below one group's measured value, and the barrier for holes is 1.77 eV above one group's measured value. In the check's HfO₂ on Si, the insulator's conduction edge over the channel's valence edge is 0.65 eV below the median of 3 series of measurements (whose values span 0.1 eV), and the barrier for holes is 1.12 eV above the median of 6 series of measurements (whose values span 0.6 eV). In the check's Hf₀.₇Si₀.₃O₂ on Si, the insulator's conduction edge over the channel's valence edge is 0.37 eV below the median of 2 series of measurements (whose values span 0.5 eV), and the barrier for holes is 1.20 eV above the median of 2 series of measurements (whose values span 0.6 eV). In the check's Hf₀.₉Si₀.₁O₂ on Si, the insulator's conduction edge over the channel's valence edge is 0.25 eV below one group's measured value, and the barrier for holes is 0.63 eV above one group's measured value. In the check's TiO₂ on Si, the barrier for holes is 1.13 eV above one group's measured value. Nitrogen moves the valence edge, and this design may miss by another amount.", "this_stack": {"electron_barrier_ev": 0.435, "hole_barrier_ev": 2.453, "r2scan_gap_at_one_k_point_ev": 0.516}, "mean_of_all_stacks": {"electron_barrier_ev": null, "hole_barrier_ev": null, "percent_with_a_gap": 40.0}, "partly_crystallised": false, "strongest_bragg_peak_of_the_cations": 0.275, "mean_atom_of_the_channel_faces": {"bonds_to_insulator_anions": 2.0, "bonds_to_insulator_cations": 0.062, "bonds_along_the_face": 0.0, "share_with_under_four_bonds": 0.0}, "largest_force_left_ev_angstrom": 0.106, "quench_ps": 14.1, "structure_from_learned_potential": {"lattice_angstrom": [[10.88, 0.0, 0.0], [0.0, 10.88, 0.0], [0.0, 0.0, 29.507]], "sites_fractional": [["Si", 0.0075, 0.028, 0.4623], ["Si", 0.2235, 0.2335, 0.4638], ["Si", 0.0255, 0.5289, 0.4581], ["Si", 0.2423, 0.7223, 0.4615], ["Si", 0.5345, 0.0166, 0.4631], ["Si", 0.747, 0.2266, 0.461], ["Si", 0.5178, 0.5129, 0.4722], ["Si", 0.7294, 0.7155, 0.4572], ["Si", 0.1279, 0.376, 0.4151], ["Si", 0.3741, 0.1215, 0.4211], ["Si", 0.1263, 0.8758, 0.421], ["Si", 0.3802, 0.6122, 0.4167], ["Si", 0.6263, 0.3749, 0.4216], ["Si", 0.8778, 0.1252, 0.4103], ["Si", 0.6251, 0.8688, 0.4149], ["Si", 0.8764, 0.621, 0.4113], ["Si", 0.0024, 0.2542, 0.3678], ["Si", 0.2505, 0.9988, 0.3719], ["Si", 0.0017, 0.7558, 0.3699], ["Si", 0.2525, 0.4978, 0.3686], ["Si", 0.499, 0.2502, 0.373], ["Si", 0.7486, 0.9963, 0.3683], ["Si", 0.4967, 0.7465, 0.3696], ["Si", 0.7469, 0.4934, 0.3694], ["Si", 0.125, 0.125, 0.3226], ["Si", 0.375, 0.375, 0.3226], ["Si", 0.125, 0.625, 0.3226], ["Si", 0.375, 0.875, 0.3226], ["Si", 0.625, 0.125, 0.3226], ["Si", 0.875, 0.375, 0.3226], ["Si", 0.625, 0.625, 0.3226], ["Si", 0.875, 0.875, 0.3226], ["Si", 0.0, 0.0, 0.2765], ["Si", 0.25, 0.25, 0.2765], ["Si", 0.0, 0.5, 0.2765], ["Si", 0.25, 0.75, 0.2765], ["Si", 0.5, 0.0, 0.2765], ["Si", 0.75, 0.25, 0.2765], ["Si", 0.5, 0.5, 0.2765], ["Si", 0.75, 0.75, 0.2765], ["Si", 0.125, 0.375, 0.2304], ["Si", 0.375, 0.125, 0.2304], ["Si", 0.125, 0.875, 0.2304], ["Si", 0.375, 0.625, 0.2304], ["Si", 0.625, 0.375, 0.2304], ["Si", 0.875, 0.125, 0.2304], ["Si", 0.625, 0.875, 0.2304], ["Si", 0.875, 0.625, 0.2304], ["Si", 0.0, 0.25, 0.1844], ["Si", 0.25, 0.0, 0.1844], ["Si", 0.0, 0.75, 0.1844], ["Si", 0.25, 0.5, 0.1844], ["Si", 0.5, 0.25, 0.1844], ["Si", 0.75, 0.0, 0.1844], ["Si", 0.5, 0.75, 0.1844], ["Si", 0.75, 0.5, 0.1844], ["Si", 0.125, 0.125, 0.1383], ["Si", 0.375, 0.375, 0.1383], ["Si", 0.125, 0.625, 0.1383], ["Si", 0.375, 0.875, 0.1383], ["Si", 0.625, 0.125, 0.1383], ["Si", 0.875, 0.375, 0.1383], ["Si", 0.625, 0.625, 0.1383], ["Si", 0.875, 0.875, 0.1383], ["Si", 0.9932, 0.004, 0.094], ["Si", 0.2501, 0.25, 0.0957], ["Si", 0.9925, 0.5073, 0.092], ["Si", 0.2493, 0.7526, 0.0915], ["Si", 0.4998, 0.0008, 0.0895], ["Si", 0.7414, 0.2555, 0.0898], ["Si", 0.4997, 0.503, 0.09], ["Si", 0.7498, 0.7522, 0.0891], ["Si", 0.1199, 0.3725, 0.0538], ["Si", 0.3699, 0.133, 0.0471], ["Si", 0.1222, 0.8845, 0.0496], ["Si", 0.3743, 0.6314, 0.0439], ["Si", 0.6223, 0.3827, 0.039], ["Si", 0.8621, 0.1203, 0.0472], ["Si", 0.6225, 0.8758, 0.0405], ["Si", 0.8833, 0.6361, 0.04], ["Si", 0.0149, 0.2262, 0.0102], ["Si", 0.2213, 0.0279, 0.0038], ["Si", 0.9959, 0.794, 0.9948], ["Si", 0.24, 0.495, 0.0075], ["Si", 0.4552, 0.2837, 0.9987], ["Si", 0.7671, 0.9822, 0.9941], ["Si", 0.5182, 0.7305, 0.993], ["Si", 0.7375, 0.5321, 0.9932], ["O", 0.4708, 0.7746, 0.9431], ["N", 0.1471, 0.5532, 0.9669], ["O", 0.6376, 0.2229, 0.5777], ["O", 0.9563, 0.2929, 0.9643], ["N", 0.6466, 0.1164, 0.4789], ["O", 0.9953, 0.8956, 0.6868], ["O", 0.8381, 0.8852, 0.8443], ["Hf", 0.7084, 0.0777, 0.544], ["Ti", 0.1711, 0.6683, 0.9153], ["N", 0.9854, 0.548, 0.627], ["Hf", 0.0043, 0.463, 0.9331], ["O", 0.4314, 0.8311, 0.8022], ["Hf", 0.0748, 0.3751, 0.6367], ["O", 0.1581, 0.7048, 0.661], ["O", 0.4171, 0.2831, 0.6836], ["N", 0.3059, 0.0327, 0.67], ["Hf", 0.2511, 0.1555, 0.8284], ["O", 0.9593, 0.4832, 0.5041], ["O", 0.7153, 0.032, 0.9459], ["Ti", 0.4877, 0.9991, 0.7994], ["Ti", 0.5786, 0.5307, 0.5802], ["Hf", 0.8854, 0.8543, 0.5493], ["Ti", 0.7866, 0.3057, 0.6011], ["Ti", 0.4606, 0.9552, 0.6737], ["O", 0.1551, 0.9756, 0.851], ["O", 0.677, 0.1688, 0.7535], ["O", 0.0277, 0.6548, 0.7385], ["O", 0.6234, 0.6219, 0.477], ["O", 0.3264, 0.7567, 0.5053], ["O", 0.1322, 0.4493, 0.6986], ["O", 0.8826, 0.9774, 0.76], ["O", 0.8264, 0.7409, 0.7643], ["N", 0.2437, 0.1434, 0.9031], ["O", 0.066, 0.1851, 0.8361], ["Hf", 0.583, 0.3077, 0.7995], ["Ti", 0.0064, 0.7354, 0.6316], ["Hf", 0.7608, 0.4681, 0.8711], ["Ti", 0.4635, 0.7933, 0.8811], ["Hf", 0.9737, 0.0012, 0.8256], ["O", 0.3242, 0.5086, 0.8991], ["O", 0.8005, 0.6193, 0.8373], ["O", 0.1309, 0.6271, 0.4753], ["O", 0.5565, 0.6966, 0.5739], ["N", 0.0264, 0.4284, 0.7907], ["N", 0.9188, 0.0098, 0.5128], ["Hf", 0.6394, 0.779, 0.6398], ["Ti", 0.0794, 0.3339, 0.7438], ["N", 0.3787, 0.2926, 0.8612], ["Hf", 0.3456, 0.1527, 0.7247], ["N", 0.279, 0.781, 0.8748], ["N", 0.367, 0.5694, 0.7126], ["O", 0.8364, 0.1352, 0.8288], ["O", 0.289, 0.0105, 0.783], ["Ti", 0.7335, 0.0127, 0.7326], ["Ti", 0.2466, 0.851, 0.8095], ["Hf", 0.6899, 0.7663, 0.8148], ["O", 0.2817, 0.3026, 0.5086], ["O", 0.5346, 0.6491, 0.8595], ["N", 0.4096, 0.9985, 0.8664], ["O", 0.6198, 0.8715, 0.8703], ["O", 0.5868, 0.6732, 0.7683], ["N", 0.1033, 0.1452, 0.4838], ["O", 0.9669, 0.3456, 0.5762], ["O", 0.6645, 0.3268, 0.6533], ["Ti", 0.2677, 0.9665, 0.9015], ["O", 0.5549, 0.0929, 0.6515], ["Ti", 0.4674, 0.1618, 0.8897], ["O", 0.824, 0.4841, 0.7199], ["O", 0.7291, 0.9116, 0.5775], ["O", 0.9361, 0.0459, 0.8969], ["Ti", 0.1943, 0.6197, 0.7117], ["O", 0.2877, 0.929, 0.5703], ["Hf", 0.8032, 0.5384, 0.6548], ["O", 0.8057, 0.5048, 0.943], ["Ti", 0.9114, 0.2909, 0.8161], ["Ti", 0.9272, 0.5258, 0.564], ["Hf", 0.057, 0.1756, 0.9151], ["O", 0.2143, 0.2411, 0.7631], ["O", 0.9896, 0.9007, 0.6054], ["O", 0.5937, 0.3997, 0.8706], ["O", 0.0765, 0.7831, 0.948], ["O", 0.6245, 0.6264, 0.9816], ["O", 0.6841, 0.904, 0.6883], ["Ti", 0.353, 0.3673, 0.5596], ["Ti", 0.9665, 0.823, 0.7419], ["O", 0.8025, 0.7611, 0.5012], ["Ti", 0.3049, 0.335, 0.917], ["O", 0.5225, 0.9613, 0.5168], ["O", 0.2889, 0.9502, 0.9636], ["O", 0.6096, 0.1432, 0.8532], ["O", 0.9317, 0.2461, 0.7502], ["Hf", 0.2662, 0.0748, 0.6046], ["O", 0.219, 0.3998, 0.5944], ["N", 0.4791, 0.4734, 0.5275], ["O", 0.4802, 0.0173, 0.7326], ["O", 0.8162, 0.2423, 0.5125], ["O", 0.6463, 0.9396, 0.7858], ["O", 0.0717, 0.8623, 0.7884], ["O", 0.9078, 0.3592, 0.8796], ["O", 0.4787, 0.7893, 0.6922], ["O", 0.6032, 0.3829, 0.7353], ["Hf", 0.7713, 0.2908, 0.715], ["O", 0.8762, 0.8809, 0.9841], ["O", 0.8796, 0.3437, 0.6545], ["O", 0.0944, 0.1226, 0.5917], ["N", 0.1096, 0.1239, 0.983], ["O", 0.0475, 0.5949, 0.8874], ["O", 0.3393, 0.3881, 0.9857], ["O", 0.4692, 0.4245, 0.6136], ["Hf", 0.5002, 0.4626, 0.686], ["O", 0.8554, 0.1348, 0.5924], ["Ti", 0.4513, 0.4904, 0.8571], ["Hf", 0.8915, 0.5578, 0.776], ["Hf", 0.7451, 0.0216, 0.8783], ["O", 0.4963, 0.8881, 0.6153], ["O", 0.8289, 0.7236, 0.6452], ["N", 0.7593, 0.482, 0.5824], ["Hf", 0.9683, 0.0604, 0.6497], ["Ti", 0.4385, 0.7077, 0.7446], ["O", 0.2578, 0.733, 0.7603], ["O", 0.0753, 0.2079, 0.6723], ["O", 0.9793, 0.6961, 0.5653], ["O", 0.3888, 0.2057, 0.5864], ["O", 0.8197, 0.1144, 0.6855], ["N", 0.6178, 0.5908, 0.653], ["O", 0.1341, 0.3502, 0.9095], ["Hf", 0.4332, 0.8342, 0.5517], ["Hf", 0.9897, 0.1802, 0.5388], ["N", 0.466, 0.2343, 0.945], ["Ti", 0.524, 0.2346, 0.6295], ["O", 0.4399, 0.1778, 0.788], ["N", 0.7695, 0.3859, 0.8058], ["O", 0.4563, 0.4503, 0.7996]]}, "structure_after_r2scan": {"lattice_angstrom": [[10.88, 0.0, 0.0], [0.0, 10.88, 0.0], [0.0, 0.0, 29.507]], "sites_fractional": [["Si", 0.0104, 0.0268, 0.4614], ["Si", 0.2274, 0.232, 0.463], ["Si", 0.029, 0.5274, 0.4575], ["Si", 0.2459, 0.7205, 0.4606], ["Si", 0.5394, 0.0149, 0.4622], ["Si", 0.7513, 0.2258, 0.4605], ["Si", 0.5216, 0.5134, 0.4716], ["Si", 0.7332, 0.7157, 0.4563], ["Si", 0.1307, 0.3749, 0.4149], ["Si", 0.3778, 0.1198, 0.4212], ["Si", 0.129, 0.8743, 0.4212], ["Si", 0.3827, 0.6112, 0.4163], ["Si", 0.6295, 0.3742, 0.4221], ["Si", 0.8811, 0.1244, 0.4099], ["Si", 0.628, 0.8682, 0.4143], ["Si", 0.8791, 0.6198, 0.4111], ["Si", 0.0038, 0.2546, 0.3674], ["Si", 0.2514, 0.9992, 0.3716], ["Si", 0.0032, 0.7556, 0.3697], ["Si", 0.2533, 0.4984, 0.3682], ["Si", 0.5009, 0.2502, 0.3728], ["Si", 0.7496, 0.9973, 0.3678], ["Si", 0.498, 0.7465, 0.3692], ["Si", 0.7478, 0.494, 0.3691], ["Si", 0.125, 0.125, 0.3226], ["Si", 0.375, 0.375, 0.3226], ["Si", 0.125, 0.625, 0.3226], ["Si", 0.375, 0.875, 0.3226], ["Si", 0.625, 0.125, 0.3226], ["Si", 0.875, 0.375, 0.3226], ["Si", 0.625, 0.625, 0.3226], ["Si", 0.875, 0.875, 0.3226], ["Si", 0.0, 0.0, 0.2765], ["Si", 0.25, 0.25, 0.2765], ["Si", 0.0, 0.5, 0.2765], ["Si", 0.25, 0.75, 0.2765], ["Si", 0.5, 0.0, 0.2765], ["Si", 0.75, 0.25, 0.2765], ["Si", 0.5, 0.5, 0.2765], ["Si", 0.75, 0.75, 0.2765], ["Si", 0.125, 0.375, 0.2304], ["Si", 0.375, 0.125, 0.2304], ["Si", 0.125, 0.875, 0.2304], ["Si", 0.375, 0.625, 0.2304], ["Si", 0.625, 0.375, 0.2304], ["Si", 0.875, 0.125, 0.2304], ["Si", 0.625, 0.875, 0.2304], ["Si", 0.875, 0.625, 0.2304], ["Si", 0.0, 0.25, 0.1844], ["Si", 0.25, 0.0, 0.1844], ["Si", 0.0, 0.75, 0.1844], ["Si", 0.25, 0.5, 0.1844], ["Si", 0.5, 0.25, 0.1844], ["Si", 0.75, 0.0, 0.1844], ["Si", 0.5, 0.75, 0.1844], ["Si", 0.75, 0.5, 0.1844], ["Si", 0.125, 0.125, 0.1383], ["Si", 0.375, 0.375, 0.1383], ["Si", 0.125, 0.625, 0.1383], ["Si", 0.375, 0.875, 0.1383], ["Si", 0.625, 0.125, 0.1383], ["Si", 0.875, 0.375, 0.1383], ["Si", 0.625, 0.625, 0.1383], ["Si", 0.875, 0.875, 0.1383], ["Si", 0.9928, 0.0038, 0.0942], ["Si", 0.2499, 0.2502, 0.0952], ["Si", 0.9934, 0.5065, 0.0919], ["Si", 0.2497, 0.752, 0.0914], ["Si", 0.4991, 0.0011, 0.0897], ["Si", 0.7415, 0.2552, 0.09], ["Si", 0.5006, 0.5026, 0.0898], ["Si", 0.7497, 0.7525, 0.0888], ["Si", 0.1206, 0.3738, 0.0526], ["Si", 0.3692, 0.1313, 0.0465], ["Si", 0.1215, 0.8836, 0.0497], ["Si", 0.376, 0.6316, 0.0434], ["Si", 0.6231, 0.3817, 0.0383], ["Si", 0.862, 0.121, 0.0472], ["Si", 0.6217, 0.8769, 0.0403], ["Si", 0.8835, 0.6348, 0.0394], ["Si", 0.0152, 0.225, 0.0101], ["Si", 0.2193, 0.0264, 0.0039], ["Si", 0.9911, 0.7955, 0.9958], ["Si", 0.2456, 0.4935, 0.0066], ["Si", 0.4559, 0.2816, 0.9989], ["Si", 0.7661, 0.9838, 0.9942], ["Si", 0.5213, 0.7291, 0.993], ["Si", 0.7381, 0.5312, 0.993], ["O", 0.4719, 0.7745, 0.9429], ["N", 0.1563, 0.5556, 0.9649], ["O", 0.6452, 0.2167, 0.5776], ["O", 0.9545, 0.2906, 0.9642], ["N", 0.6514, 0.1147, 0.4777], ["O", 0.997, 0.8849, 0.6858], ["O", 0.8424, 0.8786, 0.8434], ["Hf", 0.7164, 0.073, 0.5421], ["Ti", 0.1636, 0.6735, 0.9161], ["N", 0.9904, 0.5426, 0.627], ["Hf", 0.011, 0.4595, 0.935], ["O", 0.434, 0.8266, 0.802], ["Hf", 0.0808, 0.3693, 0.6367], ["O", 0.1627, 0.6978, 0.6611], ["O", 0.4205, 0.2752, 0.6828], ["N", 0.3081, 0.0255, 0.668], ["Hf", 0.2545, 0.1469, 0.8275], ["O", 0.9625, 0.4819, 0.5038], ["O", 0.715, 0.0336, 0.9453], ["Ti", 0.4925, 0.9918, 0.7966], ["Ti", 0.5841, 0.526, 0.5812], ["Hf", 0.8929, 0.8509, 0.5485], ["Ti", 0.7921, 0.2994, 0.601], ["Ti", 0.4618, 0.9477, 0.6721], ["O", 0.1616, 0.969, 0.8491], ["O", 0.6822, 0.159, 0.7524], ["O", 0.0294, 0.6463, 0.7377], ["O", 0.6248, 0.6248, 0.4764], ["O", 0.3322, 0.7525, 0.5044], ["O", 0.1357, 0.4421, 0.6988], ["O", 0.8899, 0.9705, 0.7595], ["O", 0.8295, 0.7337, 0.7641], ["N", 0.2379, 0.1361, 0.9024], ["O", 0.0696, 0.1784, 0.8346], ["Hf", 0.5838, 0.3014, 0.8004], ["Ti", 0.0102, 0.7295, 0.6321], ["Hf", 0.768, 0.461, 0.872], ["Ti", 0.4648, 0.7964, 0.8814], ["Hf", 0.9788, 0.9935, 0.8252], ["O", 0.3381, 0.4918, 0.8974], ["O", 0.8029, 0.612, 0.8373], ["O", 0.1341, 0.6258, 0.475], ["O", 0.5659, 0.6922, 0.5735], ["N", 0.0312, 0.4241, 0.7908], ["N", 0.9218, 0.0081, 0.512], ["Hf", 0.6422, 0.7713, 0.6398], ["Ti", 0.0835, 0.3292, 0.7447], ["N", 0.3876, 0.2693, 0.8605], ["Hf", 0.3473, 0.1449, 0.7234], ["N", 0.2809, 0.7744, 0.8733], ["N", 0.3712, 0.5626, 0.7117], ["O", 0.8409, 0.1274, 0.8277], ["O", 0.2936, 0.0024, 0.782], ["Ti", 0.7412, 0.0056, 0.7314], ["Ti", 0.2495, 0.8429, 0.8095], ["Hf", 0.6935, 0.76, 0.8156], ["O", 0.2843, 0.3015, 0.5083], ["O", 0.5413, 0.651, 0.8582], ["N", 0.416, 0.9898, 0.8682], ["O", 0.6253, 0.8686, 0.8695], ["O", 0.59, 0.6678, 0.7674], ["N", 0.1063, 0.1441, 0.4824], ["O", 0.9721, 0.3419, 0.576], ["O", 0.6687, 0.3188, 0.6534], ["Ti", 0.268, 0.9662, 0.9024], ["O", 0.5587, 0.0856, 0.651], ["Ti", 0.4794, 0.1497, 0.8904], ["O", 0.8252, 0.4771, 0.72], ["O", 0.7373, 0.9088, 0.576], ["O", 0.9408, 0.0394, 0.8958], ["Ti", 0.1986, 0.613, 0.7119], ["O", 0.2966, 0.9286, 0.5676], ["Hf", 0.8077, 0.5321, 0.6552], ["O", 0.8073, 0.4989, 0.9431], ["Ti", 0.9144, 0.2823, 0.8162], ["Ti", 0.932, 0.5207, 0.5638], ["Hf", 0.0543, 0.1757, 0.915], ["O", 0.2183, 0.232, 0.7624], ["O", 0.9983, 0.8958, 0.6045], ["O", 0.5993, 0.3979, 0.8711], ["O", 0.0693, 0.7848, 0.948], ["O", 0.6275, 0.627, 0.9792], ["O", 0.6893, 0.8969, 0.6877], ["Ti", 0.3582, 0.3644, 0.5589], ["Ti", 0.9702, 0.8138, 0.7418], ["O", 0.8093, 0.7607, 0.4998], ["Ti", 0.3138, 0.324, 0.9158], ["O", 0.5296, 0.9567, 0.5156], ["O", 0.2853, 0.9458, 0.9638], ["O", 0.6181, 0.1393, 0.8524], ["O", 0.9365, 0.2407, 0.75], ["Hf", 0.272, 0.0715, 0.6025], ["O", 0.2244, 0.3957, 0.5948], ["N", 0.4846, 0.4702, 0.5273], ["O", 0.4813, 0.0082, 0.7311], ["O", 0.8205, 0.2394, 0.5122], ["O", 0.6492, 0.9308, 0.7838], ["O", 0.0755, 0.8515, 0.7884], ["O", 0.9156, 0.3519, 0.8796], ["O", 0.482, 0.7819, 0.6907], ["O", 0.6054, 0.3734, 0.7356], ["Hf", 0.7749, 0.2829, 0.7151], ["O", 0.8732, 0.882, 0.9829], ["O", 0.8836, 0.3393, 0.6543], ["O", 0.1004, 0.1173, 0.5899], ["N", 0.1085, 0.1227, 0.9825], ["O", 0.0439, 0.5919, 0.8884], ["O", 0.3418, 0.3851, 0.9846], ["O", 0.4743, 0.4171, 0.613], ["Hf", 0.5043, 0.4529, 0.6859], ["O", 0.8624, 0.1319, 0.5922], ["Ti", 0.4641, 0.496, 0.857], ["Hf", 0.8922, 0.5512, 0.7762], ["Hf", 0.7513, 0.0157, 0.8782], ["O", 0.5019, 0.8823, 0.6142], ["O", 0.8319, 0.7172, 0.6449], ["N", 0.7641, 0.4752, 0.5826], ["Hf", 0.9737, 0.0529, 0.6484], ["Ti", 0.4424, 0.7009, 0.7439], ["O", 0.2626, 0.7245, 0.7596], ["O", 0.0801, 0.2002, 0.6703], ["O", 0.9811, 0.6907, 0.5657], ["O", 0.3956, 0.201, 0.5845], ["O", 0.8266, 0.107, 0.685], ["N", 0.6215, 0.5817, 0.652], ["O", 0.1399, 0.3474, 0.9118], ["Hf", 0.4409, 0.8295, 0.5502], ["Hf", 0.9956, 0.1787, 0.5379], ["N", 0.4649, 0.2315, 0.9448], ["Ti", 0.5294, 0.2269, 0.6281], ["O", 0.4458, 0.1698, 0.7856], ["N", 0.7738, 0.3791, 0.8059], ["O", 0.4587, 0.4429, 0.8006]]}, "definitions": "The barrier for holes is the channel's valence edge less the insulator's, and that for electrons is the insulator's conduction edge less the channel's. By our own rule, the glass's valence edge passes over one filled level for every 20 anions, which in oxides usually puts it 0.2 to 0.7 eV under the highest, and with nitrogen can put it further. Its conduction edge passes over up to as many empty levels that are spread over fewer than ten atoms.", "notes_on_the_results": {"why_null": "Most of this design's stacks have no gap, so charge can cross their interfaces and pin the line-up. The mean barriers are left null, as are those of each stack with no gap."}, "run_times": ["r²SCAN and HSE06 on the channel's crystal in our DFT code (8 atoms): 26 s on 16 vCPUs (Intel Xeon).", "melt, quench and vibrations of the glass with PET-MAD, 6 runs (107 atoms): 1,925 to 3,617 s each on 4 vCPUs (AMD EPYC).", "r²SCAN relaxation of the glass in our DFT code, 6 runs (107 atoms): 217 to 420 s each on 16 vCPUs (AMD EPYC).", "levels of the glass in our DFT code, once with HSE06 and twice with dielectric-dependent PBE0, 6 runs (107 atoms): 442 to 1,060 s each on 16 vCPUs (AMD EPYC, Intel Xeon).", "melt and quench of the insulator on the channel with PET-MAD, 10 runs (221 atoms): 563 to 1,511 s each on 16 vCPUs (AMD EPYC, Intel Xeon).", "r²SCAN relaxation of the stack in our DFT code, 10 runs (221 atoms): 122 to 383 s each on 16 vCPUs (AMD EPYC, Intel Xeon)."]}